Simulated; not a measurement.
{"series": "Ions by the loss of NMe3 from Al(NMe3)X, in the gas", "what_changes": "the ligand X", "about": "These values are gathered from the members' own records, and the series may have further members that aren't given here. A pair of members is compared in the methods that have both. The methods disagree on it if two put it in opposite orders, each by more than any stated margin, and it's otherwise too close to tell if one is within that margin. Signs are counted likewise. A percentage is null where the mean size is within the margin. Agreement between methods doesn't show that they're right.", "quantities": [{"quantity": "the threshold at 0 K of dissociative ionisation, in eV", "methods_and_checks": ["A threshold is the least energy that an electron has to bring for the parts at rest, with no barrier or resonance calculated, and a negative one means that the step gives out energy. Single points in PySCF, in a triple-zeta basis with diffuse functions (quadruple zeta for CCSD(T)), on ωB97X-D3(BJ) structures, with a shared spin–orbit shift and, unless the value is vertical, zero-point energy. A member may never have been made. Each ion has the lowest form that any start reached. Other isomers weren't searched for, and may lie lower. The check that follows covers only the members that are marked as within it. On 16 measured thresholds of dissociative ionisation (of halomethanes, three hydrides and three carbonyls), ωB97M-V is off by a mean of 0.25 eV (2.1%), which passes the limit of 3% that was set beforehand, as do its trends."], "members": [{"member": "e⁻ + AlH(NMe3) → AlH⁺ + NMe3 + 2 e⁻ (X = H)", "ωB97M-V": 8.87, "PBE0-D3(BJ)": 8.88, "r²SCAN-D4": 8.8, "B2GP-PLYP-D3(BJ)": 8.83, "CCSD(T)": 9.04}, {"member": "e⁻ + AlMe(NMe3) → AlMe⁺ + NMe3 + 2 e⁻ (X = Me)", "ωB97M-V": 8.26, "PBE0-D3(BJ)": 8.23, "r²SCAN-D4": 8.16, "B2GP-PLYP-D3(BJ)": 8.24, "CCSD(T)": 8.44}, {"member": "e⁻ + AlCl(NMe3) → AlCl⁺ + NMe3 + 2 e⁻ (X = Cl)", "ωB97M-V": 9.88, "PBE0-D3(BJ)": 9.79, "r²SCAN-D4": 9.64, "B2GP-PLYP-D3(BJ)": 9.77, "CCSD(T)": 9.9}], "agreement": {"margin": 0.05, "all methods": {"on_each_member's_sign": {"agree": 3, "disagree": 0}, "on_each_pair's_order": {"agree": 3, "disagree": 0}}, "PBE0-D3(BJ) against ωB97M-V": {"on_each_member's_sign": {"agree": 3, "disagree": 0}, "on_each_pair's_order": {"agree": 3, "disagree": 0}, "mean_difference": -0.0367, "mean_absolute_difference_as_percent_of_the_mean_size": 0.5, "mean_absolute_difference_in_changes_between_members_as_percent_of_their_mean_size": 6.2}, "r²SCAN-D4 against ωB97M-V": {"on_each_member's_sign": {"agree": 3, "disagree": 0}, "on_each_pair's_order": {"agree": 3, "disagree": 0}, "mean_difference": -0.137, "mean_absolute_difference_as_percent_of_the_mean_size": 1.5, "mean_absolute_difference_in_changes_between_members_as_percent_of_their_mean_size": 10.5}, "B2GP-PLYP-D3(BJ) against ωB97M-V": {"on_each_member's_sign": {"agree": 3, "disagree": 0}, "on_each_pair's_order": {"agree": 3, "disagree": 0}, "mean_difference": -0.0567, "mean_absolute_difference_as_percent_of_the_mean_size": 0.6, "mean_absolute_difference_in_changes_between_members_as_percent_of_their_mean_size": 5.6}, "CCSD(T) against ωB97M-V": {"on_each_member's_sign": {"agree": 3, "disagree": 0}, "on_each_pair's_order": {"agree": 3, "disagree": 0}, "mean_difference": 0.123, "mean_absolute_difference_as_percent_of_the_mean_size": 1.4, "mean_absolute_difference_in_changes_between_members_as_percent_of_their_mean_size": 9.9}}}, {"quantity": "the threshold at 0 K of dissociative attachment, with the electron on what remains, in eV", "methods_and_checks": ["A threshold is the least energy that an electron has to bring for the parts at rest, with no barrier or resonance calculated, and a negative one means that the step gives out energy. Single points in PySCF, in a triple-zeta basis with diffuse functions (quadruple zeta for CCSD(T)), on ωB97X-D3(BJ) structures, with a shared spin–orbit shift and, unless the value is vertical, zero-point energy. A member may never have been made. Each ion has the lowest form that any start reached. Other isomers weren't searched for, and may lie lower. Thresholds of attachment aren't checked against measurements."], "members": [{"member": "e⁻ + AlH(NMe3) → AlH⁻ + NMe3 (X = H)", "ωB97M-V": 0.62, "PBE0-D3(BJ)": 0.43, "r²SCAN-D4": 0.36, "B2GP-PLYP-D3(BJ)": 0.61, "CCSD(T)": 0.55}, {"member": "e⁻ + AlCl(NMe3) → AlCl⁻ + NMe3 (X = Cl)", "ωB97M-V": 0.58, "PBE0-D3(BJ)": 0.39, "r²SCAN-D4": 0.34, "B2GP-PLYP-D3(BJ)": 0.55, "CCSD(T)": 0.51}], "agreement": {"margin": 0.05, "all methods": {"on_each_member's_sign": {"agree": 2, "disagree": 0}, "on_each_pair's_order": {"agree": 0, "disagree": 0, "too_close_to_tell": 1}}, "PBE0-D3(BJ) against ωB97M-V": {"on_each_member's_sign": {"agree": 2, "disagree": 0}, "on_each_pair's_order": {"agree": 0, "disagree": 0, "too_close_to_tell": 1}, "mean_difference": -0.19, "mean_absolute_difference_as_percent_of_the_mean_size": 31.7, "mean_absolute_difference_in_changes_between_members_as_percent_of_their_mean_size": null}, "r²SCAN-D4 against ωB97M-V": {"on_each_member's_sign": {"agree": 2, "disagree": 0}, "on_each_pair's_order": {"agree": 0, "disagree": 0, "too_close_to_tell": 1}, "mean_difference": -0.25, "mean_absolute_difference_as_percent_of_the_mean_size": 41.7, "mean_absolute_difference_in_changes_between_members_as_percent_of_their_mean_size": null}, "B2GP-PLYP-D3(BJ) against ωB97M-V": {"on_each_member's_sign": {"agree": 2, "disagree": 0}, "on_each_pair's_order": {"agree": 0, "disagree": 0, "too_close_to_tell": 1}, "mean_difference": -0.02, "mean_absolute_difference_as_percent_of_the_mean_size": 3.3, "mean_absolute_difference_in_changes_between_members_as_percent_of_their_mean_size": null}, "CCSD(T) against ωB97M-V": {"on_each_member's_sign": {"agree": 2, "disagree": 0}, "on_each_pair's_order": {"agree": 0, "disagree": 0, "too_close_to_tell": 1}, "mean_difference": -0.07, "mean_absolute_difference_as_percent_of_the_mean_size": 11.7, "mean_absolute_difference_in_changes_between_members_as_percent_of_their_mean_size": null}}}]}